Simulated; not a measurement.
{"formula": "LiBePO4", "space_group": "R3", "property": "spin–orbit splittings at the band edges", "method": {"name": "r²SCAN with spin–orbit coupling", "program": "dft", "known_error": "In our tests on 11 semiconductors with no atom heavier than tellurium, r²SCAN's split-off energies were typically 5% under the measured ones (in Carrier and Wei, arXiv:cond-mat/0403409), while its gaps are usually too narrow, and its spin splittings have had only one test against measurement (Sakano et al., arXiv:1205.3005)."}, "notes": ["The bands, and so the gap, were made self-consistent with spin–orbit coupling, with no atom moved.", "Coordinates of k are in the reciprocal axes of the conventional cell.", "The remaining notes are on the crystal's structure and ground state.", "The gap in r²SCAN is typically 20 to 30% too narrow, by our tests."], "structure": {"cell": {"a": 12.862, "c": 8.535}, "sites": [["Li", "9b", 0.0147, 0.207, 0], ["Li", "9b", 0.1421, 0.6856, 0.1576], ["Be", "9b", 0.0048, 0.203, 0.6648], ["Be", "9b", 0.1389, 0.6863, 0.83], ["P", "9b", 0.019, 0.2148, 0.3313], ["P", "9b", 0.1337, 0.67, 0.4961], ["O", "9b", 0.001, 0.3495, 0.9975], ["O", "9b", 0.0075, 0.6554, 0.4978], ["O", "9b", 0.0605, 0.1956, 0.4931], ["O", "9b", 0.0915, 0.2123, 0.8069], ["O", "9b", 0.1027, 0.2184, 0.2], ["O", "9b", 0.1934, 0.1364, 0.987], ["O", "9b", 0.2072, 0.7513, 0.3603], ["O", "9b", 0.218, 0.1085, 0.3012]], "relaxed_in": "r²SCAN", "starting_structure": "a guess, made by putting other elements into another crystal's structure, and relaxing or resizing it with learned potentials"}, "values": {"r²SCAN_gap_without_the_coupling_eV": 7.07, "r²SCAN_gap_with_the_coupling_eV": 7.07, "valence_top_at": "near k = (0, 0.04, 0.58)", "conduction_bottom_at": "Γ", "valence_spin_splitting_meV": 0, "conduction_spin_splitting_meV": 0, "conduction_spin_splitting_coefficient_α_eV_Å": "under 0.05"}, "ground_state": {"method": "r²SCAN", "program": "dft", "energy_above_hull_meV_per_atom": 0, "magnetic_order": "none"}, "notes_on_the_results": {"notes": ["Without the coupling, neither edge is a threefold level that lies clear of the other bands, so no split-off energy is given.", "Spins at the valence edge: the band's two branches lie within 1 meV of each other. The edge is a valley away from the k-points at which time reversal makes them meet, so it has no linear coefficient.", "Spins at the conduction edge: the band's two branches lie within 1 meV of each other. Near Γ they have no splitting that is linear in k, or one with a coefficient under 0.05 eV Å."]}, "run_times": {"this_property": ["r²SCAN+SOC single point with band energies (42 atoms, 3×3×3 k-mesh, with a search for the band edges over many further k-points): 99 s on 16 vCPUs (Intel Xeon)."]}}